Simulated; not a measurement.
{"formula": "C14H24Cl2N4O10", "space_group": "P-1", "property": "spin–orbit splittings at the band edges", "method": {"name": "r²SCAN with spin–orbit coupling", "program": "dft", "known_error": "In our tests on 11 semiconductors with no atom heavier than tellurium, r²SCAN's split-off energies were typically 5% under the measured ones (in Carrier and Wei, arXiv:cond-mat/0403409), while its gaps are usually too narrow, and its spin splittings have had only one test against measurement (Sakano et al., arXiv:1205.3005)."}, "notes": ["The bands, and so the gap, were made self-consistent with spin–orbit coupling, with no atom moved.", "The crystal has an inversion, which with time reversal keeps every level twofold, so no band's spins are split.", "Coordinates of k are in the reciprocal axes of the conventional cell.", "The remaining notes are on the crystal's structure and ground state.", "In a crystal of molecules, the gap in r²SCAN+rVV10 was typically 35 to 45% narrower than by G₀W₀ in our tests."], "structure": {"cell": {"a": 7.619, "b": 8.233, "c": 8.966, "alpha": 112.52, "beta": 105.98, "gamma": 94.65}, "sites": [["C", "2i", 0.0346, 0.4457, 0.229], ["C", "2i", 0.0765, 0.7485, 0.071], ["C", "2i", 0.1062, 0.236, 0.9417], ["C", "2i", 0.1134, 0.6409, 0.9245], ["C", "2i", 0.2133, 0.4246, 0.2295], ["C", "2i", 0.3083, 0.6183, 0.9318], ["C", "2i", 0.4404, 0.9384, 0.0201], ["H", "2i", -0.0133, 0.4695, 0.6533], ["H", "2i", 0.0601, 0.8482, 0.5964], ["H", "2i", 0.1401, 0.1529, 0.8302], ["H", "2i", 0.1871, 0.8182, 0.1934], ["H", "2i", 0.2488, 0.8748, 0.5678], ["H", "2i", 0.332, 0.4906, 0.3462], ["H", "2i", 0.3076, 0.486, 0.8389], ["H", "2i", 0.3072, 0.9777, 0.0204], ["H", "2i", 0.3254, 0.7452, 0.7714], ["H", "2i", 0.3927, 0.6391, 0.0599], ["H", "2i", 0.4633, 0.2827, 0.1153], ["H", "2i", 0.5106, 0.9407, 0.1447], ["O", "2i", 0.1669, 0.0728, 0.438], ["O", "2i", 0.1834, 0.82, 0.6206], ["O", "2i", 0.2924, 0.386, 0.5651], ["O", "2i", 0.4297, 0.1849, 0.3851], ["O", "2i", 0.4603, 0.1927, 0.658], ["N", "2i", 0.2488, 0.322, 0.0887], ["N", "2i", 0.404, 0.7514, 0.8887], ["Cl", "2i", 0.3387, 0.21, 0.5114]], "relaxed_in": "r²SCAN+rVV10", "starting_structure": "a measured one from the Crystallography Open Database"}, "values": {"r²SCAN_gap_without_the_coupling_eV": 4.4, "r²SCAN_gap_with_the_coupling_eV": 4.4, "valence_top_at": "zone-boundary point k = (0, 0, 0.5)", "conduction_bottom_at": "zone-boundary point k = (0, 0.5, 0)", "valence_spin_splitting_meV": 0, "valence_spin_splitting_coefficient_α_eV_Å": 0, "conduction_spin_splitting_meV": 0, "conduction_spin_splitting_coefficient_α_eV_Å": 0}, "ground_state": {"method": "r²SCAN+rVV10", "program": "dft", "energy_above_hull_meV_per_atom": 491, "magnetic_order": "none"}, "notes_on_the_results": {"notes": ["Without the coupling, neither edge is a threefold level that lies clear of the other bands, so no split-off energy is given.", "The remaining notes are on the crystal's structure and ground state.", "Its volume ends 6% smaller than in the measured structure from which it began. The calculation leaves out thermal and zero-point expansion."]}, "run_times": {"this_property": ["r²SCAN single point, 2 runs (54 atoms): 9 s (3×3×3 k-mesh) and 16 s (96 k-points) on 16 vCPUs (AMD EPYC).", "r²SCAN single point with band energies, 2 runs (54 atoms, 3×3×3 k-mesh): 10 s (bands at 30 k-points) and 20 s (bands at 92 k-points) on 16 vCPUs (AMD EPYC).", "r²SCAN+SOC single point with band energies (54 atoms, 3×3×3 k-mesh, with a search for the band edges over many further k-points): 20 s on 16 vCPUs (AMD EPYC).", "Together these used 20 vCPU-minutes."]}}